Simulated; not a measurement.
{"material": "amorphous Hf₀.₆B₀.₄O₁.₈ on InGaAs₂", "family": "amorphous insulators on silicon, germanium and other cubic channels", "design": {"channel": "InGaAs2", "host": "Hf", "guest": "B", "share": 0.4, "nitrogen": 0}, "what": "one cell of amorphous Hf₀.₆B₀.₄O₁.₈", "formula": "Hf24B16O72", "method": "Quenched from the melt with the learned potential PET-MAD, which also gave the vibrations, and relaxed with its cell in r²SCAN (our DFT code). The gap with vibrations is from one snapshot, so its difference from the gap at rest is noisy. A gap is at Γ. It passes over one filled level for every 20 anions, and up to as many empty ones that are spread over fewer than ten atoms. The optical permittivity is from r²SCAN in VASP.", "check_against_measurements": {"summary": "This method failed its check, against internal photoemission from one group on 12 channels and photoemission from seven groups on silicon. Between channels, a change in the insulator's conduction edge over the channel's valence edge was 0.68 eV off (root mean square), where 0.5 was allowed and predicting no change gives 0.70. A change of insulator was 0.69 eV off for electrons, against 0.64, and 0.87 for holes, against 0.92. Without silica, both were about twice as far off as predicting no change. Against internal photoemission, the conduction edges of insulators other than silica lay 0.5 eV too low on silicon, on average, and 0.5 eV too high on germanium. Barriers for holes were 0.7 eV too high on average, and Al₂O₃'s and HfO₂'s on silicon 0.9 to 2.3 eV too high. Nine of the alloy channels weren't compared, SiGe among them. The channel's gap, which the barrier for electrons subtracts, is unchecked, as are the density, the permittivity and the bonds.", "properties": {}}, "caveats": ["By our own rule, a cell is partly crystallised if its cations' strongest Bragg peak is over half a perfect crystal's. Glassy ones have 0.15 to 0.4 of it, and some lie between.", "The hybrid's gaps of these glasses can miss those of real films by about 2 eV either way. Silica's is 9.9 eV against a measured 8.9 (Afanas'ev and Stesmans, 2000)."], "quench_ps": 14.4, "partly_crystallised": false, "density_g_cm3": 6.722, "optical_permittivity_zz": 3.479, "gap_ev": {"r2scan": 4.807, "hse06": 5.937, "dielectric_dependent_pbe0": 7.072, "dielectric_dependent_pbe0_with_vibrations": 6.813}, "cations": {"B": {"anions_around": 3.25, "median_bond_angstrom": 1.394}, "Hf": {"anions_around": 6.417, "median_bond_angstrom": 2.129}}, "largest_force_left_ev_angstrom": 0.026, "structure_from_learned_potential": {"lattice_angstrom": [[11.181, 0.0, 0.0], [0.0, 11.181, 0.0], [0.0, 0.0, 11.181]], "sites_fractional": [["B", 0.2886, 0.0692, 0.5544], ["O", 0.4254, 0.124, 0.8372], ["Hf", 0.8208, 0.7541, 0.1221], ["O", 0.1523, 0.5649, 0.039], ["Hf", 0.7069, 0.7091, 0.656], ["B", 0.5409, 0.4148, 0.9906], ["B", 0.2745, 0.0985, 0.1577], ["O", 0.8127, 0.3934, 0.9307], ["O", 0.7501, 0.9604, 0.1778], ["O", 0.1751, 0.3594, 0.9693], ["O", 0.087, 0.9509, 0.6598], ["Hf", 0.6287, 0.0544, 0.2796], ["Hf", 0.9946, 0.1084, 0.6757], ["O", 0.878, 0.8093, 0.7063], ["O", 0.9274, 0.0502, 0.8249], ["O", 0.8965, 0.031, 0.54], ["O", 0.3344, 0.7179, 0.7964], ["Hf", 0.9543, 0.8526, 0.8713], ["O", 0.2959, 0.523, 0.8943], ["B", 0.7348, 0.6759, 0.4328], ["O", 0.7127, 0.1238, 0.5911], ["O", 0.5314, 0.6363, 0.6992], ["B", 0.248, 0.7511, 0.2477], ["Hf", 0.1057, 0.4001, 0.5815], ["O", 0.6616, 0.3237, 0.6549], ["O", 0.4838, 0.1732, 0.3382], ["O", 0.2272, 0.5186, 0.6323], ["O", 0.5727, 0.8592, 0.6494], ["O", 0.3415, 0.9984, 0.207], ["O", 0.6753, 0.7385, 0.8373], ["Hf", 0.1257, 0.2544, 0.1099], ["Hf", 0.3822, 0.545, 0.7249], ["O", 0.4875, 0.5839, 0.2968], ["O", 0.449, 0.7256, 0.9804], ["O", 0.6158, 0.7127, 0.4708], ["Hf", 0.8293, 0.2902, 0.3057], ["B", 0.807, 0.5575, 0.2612], ["O", 0.324, 0.7279, 0.1482], ["Hf", 0.9615, 0.8474, 0.548], ["O", 0.3631, 0.5098, 0.4498], ["O", 0.532, 0.078, 0.1144], ["O", 0.552, 0.2903, 0.9908], ["Hf", 0.5074, 0.7984, 0.8124], ["B", 0.7263, 0.2049, 0.6885], ["O", 0.8163, 0.7678, 0.4864], ["O", 0.3074, 0.7921, 0.3593], ["B", 0.7905, 0.0894, 0.5063], ["Hf", 0.8145, 0.4305, 0.6066], ["Hf", 0.5163, 0.6444, 0.135], ["Hf", 0.4406, 0.9019, 0.0833], ["O", 0.2004, 0.3923, 0.2023], ["B", 0.0487, 0.8538, 0.2733], ["O", 0.3561, 0.937, 0.7594], ["O", 0.7609, 0.4502, 0.2843], ["Hf", 0.2242, 0.8229, 0.6864], ["Hf", 0.5721, 0.1161, 0.9304], ["B", 0.2053, 0.4735, 0.9686], ["O", 0.8909, 0.6955, 0.9634], ["Hf", 0.2521, 0.7029, 0.9622], ["O", 0.3423, 0.7231, 0.5781], ["O", 0.5801, 0.4924, 0.9097], ["O", 0.9815, 0.3295, 0.2233], ["O", 0.0573, 0.9075, 0.3859], ["O", 0.8528, 0.2459, 0.7079], ["O", 0.0995, 0.4893, 0.4219], ["O", 0.0662, 0.9359, 0.985], ["O", 0.2157, 0.0813, 0.0373], ["O", 0.2232, 0.1221, 0.4688], ["O", 0.6731, 0.2327, 0.2222], ["O", 0.3247, 0.1216, 0.6568], ["O", 0.3336, 0.2112, 0.1416], ["O", 0.1591, 0.8503, 0.2157], ["O", 0.1016, 0.243, 0.6599], ["O", 0.4823, 0.3758, 0.3385], ["Hf", 0.8523, 0.2201, 0.9067], ["O", 0.9754, 0.4718, 0.6591], ["O", 0.7531, 0.1022, 0.0128], ["Hf", 0.2296, 0.9795, 0.3539], ["Hf", 0.752, 0.5608, 0.9124], ["O", 0.949, 0.8158, 0.2255], ["O", 0.5531, 0.8139, 0.1815], ["O", 0.5508, 0.9524, 0.3969], ["O", 0.7581, 0.5694, 0.5085], ["O", 0.4605, 0.3898, 0.6941], ["O", 0.8243, 0.8998, 0.0001], ["O", 0.4894, 0.4512, 0.0983], ["O", 0.9056, 0.5794, 0.1899], ["O", 0.17, 0.1141, 0.2377], ["O", 0.1764, 0.6492, 0.286], ["O", 0.2731, 0.8877, 0.9899], ["B", 0.1789, 0.9681, 0.0039], ["Hf", 0.4947, 0.2734, 0.1721], ["O", 0.1203, 0.7665, 0.8331], ["O", 0.7548, 0.6627, 0.3055], ["O", 0.6883, 0.6327, 0.078], ["O", 0.3155, 0.9484, 0.5273], ["B", 0.3696, 0.0598, 0.7527], ["O", 0.6852, 0.1647, 0.8021], ["B", 0.4874, 0.2707, 0.4095], ["B", 0.7787, 0.9936, 0.0638], ["Hf", 0.4838, 0.8266, 0.4956], ["B", 0.4437, 0.4957, 0.3636], ["O", 0.1068, 0.7384, 0.5587], ["O", 0.8771, 0.3265, 0.4718], ["O", 0.7728, 0.1112, 0.3866], ["O", 0.5421, 0.936, 0.9328], ["B", 0.5385, 0.3303, 0.6277], ["O", 0.5037, 0.269, 0.527], ["O", 0.9843, 0.2098, 0.0134], ["Hf", 0.2297, 0.6319, 0.4636], ["Hf", 0.078, 0.5001, 0.2387], ["O", 0.7693, 0.5571, 0.7357]]}, "structure_after_r2scan": {"lattice_angstrom": [[10.794, -0.102, -0.082], [-0.102, 11.168, 0.118], [-0.082, 0.118, 11.496]], "sites_fractional": [["B", 0.2975, 0.0706, 0.551], ["O", 0.4114, 0.126, 0.8411], ["Hf", 0.8002, 0.7545, 0.1278], ["O", 0.1583, 0.5652, 0.0388], ["Hf", 0.7075, 0.7093, 0.6571], ["B", 0.5345, 0.4124, 0.9868], ["B", 0.2738, 0.0891, 0.1574], ["O", 0.8205, 0.3941, 0.9262], ["O", 0.7718, 0.9928, 0.1871], ["O", 0.179, 0.358, 0.9781], ["O", 0.0905, 0.9566, 0.6508], ["Hf", 0.6334, 0.0602, 0.2801], ["Hf", 0.9935, 0.1068, 0.679], ["O", 0.8775, 0.8135, 0.7026], ["O", 0.9291, 0.048, 0.828], ["O", 0.8905, 0.0352, 0.5434], ["O", 0.331, 0.7194, 0.7911], ["Hf", 0.9369, 0.8511, 0.8759], ["O", 0.2808, 0.5256, 0.8804], ["B", 0.7306, 0.6745, 0.438], ["O", 0.7023, 0.1209, 0.6012], ["O", 0.533, 0.6357, 0.7073], ["B", 0.2607, 0.7552, 0.2537], ["Hf", 0.0884, 0.3887, 0.5642], ["O", 0.6545, 0.3227, 0.6524], ["O", 0.4849, 0.1739, 0.3379], ["O", 0.2215, 0.5106, 0.613], ["O", 0.5726, 0.8567, 0.648], ["O", 0.3459, 0.992, 0.2068], ["O", 0.6836, 0.7451, 0.8367], ["Hf", 0.129, 0.2534, 0.1178], ["Hf", 0.3727, 0.5476, 0.7161], ["O", 0.4997, 0.5795, 0.2843], ["O", 0.4429, 0.721, 0.9766], ["O", 0.6071, 0.7051, 0.4737], ["Hf", 0.8356, 0.294, 0.3192], ["B", 0.8091, 0.5583, 0.2759], ["O", 0.348, 0.7434, 0.1631], ["Hf", 0.9595, 0.8539, 0.5452], ["O", 0.3746, 0.5231, 0.4434], ["O", 0.5374, 0.0743, 0.116], ["O", 0.5486, 0.2892, 0.9937], ["Hf", 0.5095, 0.8015, 0.8128], ["B", 0.7188, 0.205, 0.6925], ["O", 0.8114, 0.7711, 0.4866], ["O", 0.3137, 0.7962, 0.3674], ["B", 0.7808, 0.0941, 0.5165], ["Hf", 0.8131, 0.4337, 0.6159], ["Hf", 0.5162, 0.6344, 0.1243], ["Hf", 0.45, 0.8959, 0.0873], ["O", 0.208, 0.3916, 0.2054], ["B", 0.0451, 0.8523, 0.2721], ["O", 0.3551, 0.9382, 0.7578], ["O", 0.7638, 0.4506, 0.31], ["Hf", 0.2223, 0.8239, 0.6795], ["Hf", 0.5653, 0.1181, 0.9323], ["B", 0.2045, 0.4732, 0.9666], ["O", 0.8849, 0.6976, 0.9714], ["Hf", 0.2421, 0.7063, 0.9468], ["O", 0.3421, 0.7158, 0.5825], ["O", 0.5767, 0.4895, 0.9071], ["O", 0.9825, 0.3262, 0.2259], ["O", 0.0533, 0.9089, 0.381], ["O", 0.8508, 0.2455, 0.7089], ["O", 0.0947, 0.4936, 0.4119], ["O", 0.0612, 0.9183, 0.9883], ["O", 0.2084, 0.0712, 0.0449], ["O", 0.2384, 0.125, 0.4617], ["O", 0.6787, 0.2413, 0.2232], ["O", 0.3354, 0.1221, 0.6509], ["O", 0.3334, 0.2044, 0.1387], ["O", 0.1616, 0.8468, 0.2211], ["O", 0.1073, 0.238, 0.6539], ["O", 0.4718, 0.376, 0.3314], ["Hf", 0.8567, 0.2201, 0.9053], ["O", 0.9818, 0.4674, 0.6648], ["O", 0.7525, 0.1068, 0.0078], ["Hf", 0.2343, 0.9794, 0.3543], ["Hf", 0.7563, 0.5583, 0.9131], ["O", 0.942, 0.8142, 0.2231], ["O", 0.5999, 0.8039, 0.1483], ["O", 0.5527, 0.9407, 0.382], ["O", 0.7592, 0.5696, 0.5149], ["O", 0.4495, 0.3918, 0.6843], ["O", 0.8126, 0.9031, 0.0116], ["O", 0.4788, 0.4489, 0.0895], ["O", 0.9054, 0.5773, 0.2012], ["O", 0.1703, 0.1079, 0.2395], ["O", 0.1937, 0.6463, 0.2829], ["O", 0.2764, 0.8843, 0.9922], ["B", 0.1762, 0.9587, 0.0086], ["Hf", 0.4961, 0.2763, 0.172], ["O", 0.1121, 0.771, 0.8255], ["O", 0.7535, 0.662, 0.3139], ["O", 0.6924, 0.6065, 0.0797], ["O", 0.3175, 0.9471, 0.53], ["B", 0.3679, 0.0615, 0.7515], ["O", 0.6765, 0.1672, 0.8038], ["B", 0.4807, 0.2729, 0.4042], ["B", 0.7835, 0.0047, 0.0702], ["Hf", 0.4811, 0.8255, 0.495], ["B", 0.4475, 0.4989, 0.3557], ["O", 0.1036, 0.7417, 0.5536], ["O", 0.9026, 0.3337, 0.4842], ["O", 0.7624, 0.1264, 0.4016], ["O", 0.5374, 0.937, 0.9324], ["B", 0.5275, 0.3323, 0.6206], ["O", 0.4944, 0.2772, 0.5189], ["O", 0.9859, 0.2074, 0.0172], ["Hf", 0.2263, 0.6283, 0.4632], ["Hf", 0.0851, 0.5043, 0.2339], ["O", 0.7738, 0.558, 0.7389]]}, "run_times": ["r²SCAN and HSE06 on the channel's crystal in our DFT code (8 atoms): 279 s on 16 vCPUs (AMD EPYC).", "melt, quench and vibrations of the glass with PET-MAD, 6 runs (112 atoms): 1,293 to 2,456 s each on 4 vCPUs (AMD EPYC, Intel Xeon).", "r²SCAN relaxation of the glass in our DFT code, 6 runs (112 atoms): 254 to 1,064 s each on 16 vCPUs (AMD EPYC, Intel Xeon).", "levels of the glass in our DFT code, once with HSE06 and twice with dielectric-dependent PBE0, 6 runs (112 atoms): 406 to 943 s each on 16 vCPUs (AMD EPYC, Intel Xeon).", "melt and quench of the insulator on the channel with PET-MAD, 10 runs (254 atoms): 772 to 2,108 s each on 16 vCPUs (AMD EPYC, Intel Xeon).", "r²SCAN relaxation of the stack in our DFT code, 10 runs (254 atoms): 382 to 795 s each on 16 vCPUs (Intel Xeon)."]}